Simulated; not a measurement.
{"formula": "BaAg2VSeS3", "space_group": "P1", "property": "magnetic ground state among collinear orders", "method": {"name": "r²SCAN", "program": "dft", "known_error": "On metals of V to Ni other than oxides and halides in our tests, it told rightly whether a magnet has a net moment or is an antiferromagnet in 82 of 96, made strong magnets' net moments 14% too large on average, and gave moments to 13 of 22 that have no magnetic order. Its competing phases and elements may have used any of our builds. Put on one zero, their energies agreed within 0.13 meV per atom in nine of ten, but about one magnetic run in fifty ended in another state."}, "notes": ["The moments are spins alone, and a site's is that within a sphere whose radius is about 0.4 of its atom's shortest bond.", "A label such as S1 counts that element's sites, in the structure's order.", "The polarisation is averaged over about 0.1 eV.", "Moments that are too large can reverse the polarisation's sign, as they do in iron.", "In our tests r²SCAN made most magnetic metals' net moments too large, a few by over half. A weak moment can be several times too large, and even a large one may not be real."], "caution": "Some of these results are doubtful; see the notes after them.", "structure": {"cell": {"a": 6.303, "b": 6.368, "c": 6.4, "alpha": 116.87, "beta": 111.34, "gamma": 99.94}, "sites": [["Ag", "1a", 0, 0, 0], ["Ag", "1a", 0.3729, 0.386, 0.0416], ["Ba", "1a", 0.687, 0.2033, 0.5313], ["V", "1a", 0.2071, 0.7319, 0.5695], ["Se", "1a", 0.8538, 0.3651, 0.1653], ["S", "1a", 0.1704, 0.0598, 0.5462], ["S", "1a", 0.2264, 0.7235, 0.9189], ["S", "1a", 0.5385, 0.681, 0.5382]], "relaxed_in": "r²SCAN", "starting_structure": "a calculated one from the Open Quantum Materials Database"}, "values": {"magnetic_order": "ferromagnetic", "kind_of_order_is_decided_in_this_method": false, "net_moment_μB_per_formula_unit": 1.01, "magnetisation_T": 0.06, "site_moments_μB": {"V": 0.96, "Se": -0.03, "S1": -0.04, "S2": -0.04, "S3": -0.03}, "spin_polarisation_at_fermi_level_percent": 79, "list_of_orders": [{"order": "parallel spins", "energy_meV_per_magnetic_atom": 0}, {"order": "spins opposed in all of the V–V pairs at 6.30 Å, none at 6.37 Å and none at 6.40 Å", "energy_meV_per_magnetic_atom": 1.4}, {"order": "spins opposed in all of the V–V pairs at 6.30 Å, all at 6.37 Å and none at 6.40 Å", "energy_meV_per_magnetic_atom": 1.8}, {"order": "spins opposed in none of the V–V pairs at 6.30 Å, none at 6.37 Å and all at 6.40 Å", "energy_meV_per_magnetic_atom": 2.0}]}, "ground_state": {"method": "r²SCAN", "program": "dft", "energy_above_hull_meV_per_atom": 60}, "notes_on_the_results": {"notes": ["By their coarse meshes of k-points, the list's energies can be several meV off.", "The magnetic order is undecided, since the lowest states are too close to rank with confidence. One of them has opposed spins and no net moment, and the values are for another.", "This is the lowest state found from nine collinear starts. The list's distances and energies, per V, are from rougher runs with fewer k-points, on the structure relaxed from parallel spins. With the full k-points, and relaxed only where that promised a gain, the best other state lies 1.4 meV per V higher. The list leaves out further states, from +2.6 up.", "It isn't a half-metal: the minority spin has a gap of 0.64 eV, but the Fermi level lies 0.13 eV below it.", "The ground state's bands, in r²SCAN, touch or overlap only slightly, and that functional can close a real gap."]}}